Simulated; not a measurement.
{"formula": "La2MoO6", "space_group": "I4_1/acd", "property": "Raman spectrum", "method": {"name": "harmonic modes at Γ, from force constants, Born charges and Raman tensors by perturbation theory in r²SCAN, with Placzek's formula for a powder's areas at 532 nm and 300 K, off resonance", "program": "The DFT code, with our own scripts for the modes, their symmetries and their areas", "known_error": "In our tests on 40 insulators, half of 110 measured Raman lines were met within 1.4%, and nine in ten within 7%; the line of largest area was the one that is measured strongest in 8 of 10 crystals (whose spectra we took from memory), and no efficiency was set against a measured one."}, "notes": ["Strongest means of largest area. Widths aren't calculated, and a narrow line may stand taller.", "Only a few kinds of bond are examined in naming a mode's motion, so it may also stretch others.", "The remaining notes are on the crystal's structure and ground state.", "In a wide-gap oxide of Ti, V, Nb, Ta, Mo or W, the gap in r²SCAN is typically 0 to 15% below the measured edge of absorption, by our tests."], "structure": {"origin_choice": 2, "cell": {"a": 5.8, "c": 32.116}, "sites": [["La", "16d", 0, 0.25, 0.0385], ["Mo", "8a", 0, 0.25, 0.375], ["O", "16e", 0.2439, 0, 0.25], ["O", "32g", 0.1667, 0.0816, 0.8398]], "relaxed_in": "r²SCAN", "starting_structure": "a calculated one from the Materials Project"}, "values": {"lines_allowed_by_symmetry": 33, "strongest_line_cm-1": 870, "strongest_line_percent_of_area": 39, "strongest_line_efficiency_1e-9_per_cm_per_sr": 690, "total_efficiency_1e-9_per_cm_per_sr": 1800, "lines": [{"frequency_cm-1": 62, "symmetry": "Eg", "area_percent_of_strongest": "<1", "kinetic_energy_and_motion": "Mo 45%, O 45%; shifts MoO₄ groups"}, {"frequency_cm-1": 77, "symmetry": "Eg", "area_percent_of_strongest": 1, "kinetic_energy_and_motion": "Mo 73%, O 26%; shifts MoO₄ groups"}, {"frequency_cm-1": 114, "symmetry": "Eg", "area_percent_of_strongest": "<1", "kinetic_energy_and_motion": "La 65%, O 32%"}, {"frequency_cm-1": 122, "symmetry": "Eg", "area_percent_of_strongest": 5, "kinetic_energy_and_motion": "La 96%"}, {"frequency_cm-1": 124, "symmetry": "B1g", "area_percent_of_strongest": "<1", "kinetic_energy_and_motion": "Mo 51%, O 28%, La 21%; shifts MoO₄ groups"}, {"frequency_cm-1": 127, "symmetry": "Eg", "area_percent_of_strongest": "<1", "kinetic_energy_and_motion": "La 85%"}, {"frequency_cm-1": 130, "symmetry": "Eg", "area_percent_of_strongest": "<1", "kinetic_energy_and_motion": "O 42%, La 41%, Mo 17%"}, {"frequency_cm-1": 134, "symmetry": "B2g", "area_percent_of_strongest": "<1", "kinetic_energy_and_motion": "La 99%"}, {"frequency_cm-1": 145, "symmetry": "A1g", "area_percent_of_strongest": "<1", "kinetic_energy_and_motion": "O 100%; turns MoO₄ groups"}, {"frequency_cm-1": 175, "symmetry": "B2g", "area_percent_of_strongest": "<1", "kinetic_energy_and_motion": "Mo 66%, O 34%; shifts MoO₄ groups"}, {"frequency_cm-1": 204, "symmetry": "Eg", "area_percent_of_strongest": "<1", "kinetic_energy_and_motion": "La 99%"}, {"frequency_cm-1": 207, "symmetry": "A1g", "area_percent_of_strongest": 23, "kinetic_energy_and_motion": "La 97%"}, {"frequency_cm-1": 224, "symmetry": "B1g", "area_percent_of_strongest": "<1", "kinetic_energy_and_motion": "La 72%, Mo 16%"}, {"frequency_cm-1": 234, "symmetry": "Eg", "area_percent_of_strongest": 14, "kinetic_energy_and_motion": "O 99%; turns MoO₄ groups"}, {"frequency_cm-1": 256, "symmetry": "B1g", "area_percent_of_strongest": 8, "kinetic_energy_and_motion": "O 94%; stretches La–O"}, {"frequency_cm-1": 261, "symmetry": "A1g", "area_percent_of_strongest": "<1", "kinetic_energy_and_motion": "O 98%; stretches La–O"}, {"frequency_cm-1": 279, "symmetry": "B1g", "area_percent_of_strongest": 28, "kinetic_energy_and_motion": "O 99%; bends MoO₄ groups"}, {"frequency_cm-1": 292, "symmetry": "Eg", "area_percent_of_strongest": "<1", "kinetic_energy_and_motion": "O 99%; stretches La–O"}, {"frequency_cm-1": 304, "symmetry": "B2g", "area_percent_of_strongest": 17, "kinetic_energy_and_motion": "O 93%; stretches La–O"}, {"frequency_cm-1": 305, "symmetry": "B1g", "area_percent_of_strongest": "<1", "kinetic_energy_and_motion": "O 90%; bends MoO₄ groups"}, {"frequency_cm-1": 334, "symmetry": "Eg", "area_percent_of_strongest": "<1", "kinetic_energy_and_motion": "O 84%, Mo 16%; bends MoO₄ groups"}, {"frequency_cm-1": 365, "symmetry": "Eg", "area_percent_of_strongest": 7, "kinetic_energy_and_motion": "O 98%; bends MoO₄ groups"}, {"frequency_cm-1": 367, "symmetry": "B2g", "area_percent_of_strongest": "<1", "kinetic_energy_and_motion": "O 100%; bends MoO₄ groups"}, {"frequency_cm-1": 425, "symmetry": "Eg", "area_percent_of_strongest": 13, "kinetic_energy_and_motion": "O 100%; stretches La–O"}, {"frequency_cm-1": 426, "symmetry": "Eg", "area_percent_of_strongest": 11, "kinetic_energy_and_motion": "O 100%; stretches La–O"}, {"frequency_cm-1": 426, "symmetry": "A1g", "area_percent_of_strongest": 14, "kinetic_energy_and_motion": "O 99%; bends MoO₄ groups"}, {"frequency_cm-1": 433, "symmetry": "B2g", "area_percent_of_strongest": "<1", "kinetic_energy_and_motion": "O 93%; bends MoO₄ groups"}, {"frequency_cm-1": 535, "symmetry": "B2g", "area_percent_of_strongest": "<1", "kinetic_energy_and_motion": "O 99%; stretches La–O"}, {"frequency_cm-1": 757, "symmetry": "B2g", "area_percent_of_strongest": 3, "kinetic_energy_and_motion": "O 80%, Mo 20%; stretches Mo–O antisymmetrically"}, {"frequency_cm-1": 762, "symmetry": "Eg", "area_percent_of_strongest": "<1", "kinetic_energy_and_motion": "O 83%, Mo 17%; stretches Mo–O antisymmetrically"}, {"frequency_cm-1": 799, "symmetry": "Eg", "area_percent_of_strongest": 9, "kinetic_energy_and_motion": "O 76%, Mo 24%; stretches Mo–O antisymmetrically"}, {"frequency_cm-1": 870, "symmetry": "A1g", "area_percent_of_strongest": 100, "kinetic_energy_and_motion": "O 100%; stretches Mo–O symmetrically"}, {"frequency_cm-1": 916, "symmetry": "B1g", "area_percent_of_strongest": "<1", "kinetic_energy_and_motion": "O 77%, Mo 23%; stretches Mo–O antisymmetrically"}], "optical_modes_by_where_symmetry_allows_them": {"Raman": "5A1g + 6B1g + 7B2g + 15Eg", "infrared": "6A2u + 14Eu", "neither Raman nor infrared": "6A1u + 6A2g + 5B1u + 6B2u"}, "mean_electronic_permittivity": 4.21}, "ground_state": {"method": "r²SCAN", "program": "dft", "energy_above_hull_meV_per_atom": 0, "magnetic_order": "none"}, "notes_on_the_results": {"notes": ["In the vibration at 870 cm⁻¹, with the largest move of an atom taken as 0.1 Å, the first-order changes of length include +0.10 Å for Mo–O (1.78 Å long) and −0.06 to 0.00 Å for La–O (2.37 to 2.72 Å long, and changing most at 2.71).", "A separate calculation of its harmonic spectrum, by frozen waves, found no imaginary mode at its own wavevectors."]}, "run_times": {"this_property": ["r²SCAN DFPT Γ-point phonons, permittivity and Born charges with their ground state (36 atoms, 25 k-points, further k-points of its own for the field's response): 2.3 min on 16 vCPUs (AMD EPYC).", "r²SCAN DFPT Raman tensors and χ⁽²⁾ with their ground state (36 atoms, 9 k-points, further k-points of its own for the field's response): 3.3 min on 16 vCPUs (AMD EPYC).", "Together these used 90 vCPU-minutes."]}}